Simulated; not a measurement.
{"formula": "KCu4AsS4", "space_group": "P2_1", "property": "relaxed structure and ground state", "method": {"name": "revPBE+D3", "program": "dft", "in_general": "The crystal is relaxed with density functional theory in a plane-wave PAW code, using revPBE+D3, with spin. That is revPBE, a GGA functional, with the D3(BJ) correction for dispersion forces. DFT starts from a learned potential's guess (PET-MAD or PET-OMat) where that lies near the starting structure, and from the starting structure too where the guess goes far. A few collinear magnetic orders are tried wherever a moment survives, and the relaxation keeps the starting symmetry unless such an order lowers it. All this is at 0 K, for perfectly ordered crystals, without zero-point energy, spin–orbit coupling or a Hubbard U."}, "values": {"volume_Å3_per_atom": 18.19, "density_g_per_cm3": 4.53, "formation_energy_eV_per_atom": -0.335, "band_gap_eV": 1.03, "least_direct_gap_eV": 1.03, "magnetic_order": "none"}, "structure": {"cell": {"a": 6.398, "b": 6.203, "c": 9.366, "beta": 101.81}, "sites": [["K", "2a", 0.1831, 0, 0.1382], ["Cu", "2a", 0.1379, 0.4907, 0.3914], ["Cu", "2a", 0.2096, 0.1313, 0.5461], ["Cu", "2a", 0.4231, 0.1142, 0.875], ["Cu", "2a", 0.4726, 0.8192, 0.5363], ["As", "2a", 0.2993, 0.6402, 0.7417], ["S", "2a", 0.0316, 0.4287, 0.6061], ["S", "2a", 0.1063, 0.9086, 0.81], ["S", "2a", 0.3346, 0.4401, 0.9522], ["S", "2a", 0.439, 0.6201, 0.3374]], "relaxed_in": "revPBE+D3", "starting_structure": "a measured one from the Crystallography Open Database", "before_relaxation": {"space_group": "P2_1", "cell": {"a": 6.616, "b": 6.387, "c": 9.557, "beta": 103.38}, "sites": [["K", "2a", 0.1787, 0, 0.1367], ["Cu", "2a", 0.1379, 0.4965, 0.3891], ["Cu", "2a", 0.2065, 0.1414, 0.5634], ["Cu", "2a", 0.426, 0.1211, 0.8755], ["Cu", "2a", 0.4773, 0.8515, 0.5144], ["As", "2a", 0.2947, 0.6365, 0.7478], ["S", "2a", 0.035, 0.4436, 0.6034], ["S", "2a", 0.1169, 0.9042, 0.8069], ["S", "2a", 0.3341, 0.4398, 0.9491], ["S", "2a", 0.4385, 0.6191, 0.3415]]}}, "measured": ["Measured at an unlisted temperature: a = 6.616 Å, b = 6.387 Å, c = 9.557 Å and β = 103.38° (Yao et al., Journal of Solid State Chemistry, 2012; COD 1562758). The relaxed volume is 7.4% smaller. In the measured cell, the relaxed fractional coordinates put every atom within 0.28 Å of its measured place."], "notes_on_the_results": {"notes": ["Relaxed KCu₄AsS₄: space group P2_1, 20 atoms in the primitive cell, 18.19 Å³ per atom, 4.53 g/cm³", "Neighbours: K has 7 S at 3.03 to 3.48 Å, 2 Cu at 3.24 and 3.50 Å and 1 As at 3.39 Å [1 more As at 3.60 Å]. Cu1 has 4 S (3 at 2.24 to 2.28 and 1 at 2.93 Å) and 3 Cu (1 at 2.56, 1 at 2.65 and 1 at 2.67 Å) [CuS₄, with angles of 88 to 133°]. Cu2 has 4 S (3 at 2.26 to 2.30 and 1 at 3.02 Å) and 4 Cu at 2.56 to 2.65 Å. Cu3 has 4 S at 2.26 to 2.37 Å [CuS₄ tetrahedron, angles 104 to 115°]. Cu4 has 2 S at 2.21 and 2.22 Å (153° apart), 3 Cu (1 at 2.58, 1 at 2.59 and 1 at 2.67 Å) and 1 As at 2.65 Å. As has 3 S (1 at 2.24, 1 at 2.30 and 1 at 2.32 Å), 1 Cu at 2.65 Å and 1 K at 3.39 Å. S1 has 4 Cu (3 at 2.26 to 2.30 and 1 at 2.93 Å), 1 As at 2.32 Å and 1 K at 3.03 Å. S2 has 1 As at 2.24 Å, 3 Cu (1 at 2.25, 1 at 2.37 and 1 at 3.02 Å) and 2 K at 3.07 and 3.23 Å. S3 has 2 Cu at 2.26 and 2.27 Å, 1 As at 2.30 Å and 3 K (1 at 3.27, 1 at 3.38 and 1 at 3.48 Å). S4 has 5 Cu at 2.21 to 2.34 Å and 1 K at 3.23 Å.", "DFT ends in this structure both from the starting structure and from a learned potential's guess.", "Formation energy: −0.335 eV per atom, from bcc K (space group Im-3m), fcc Cu (space group Fm-3m), grey As (space group R-3m) and orthorhombic S₈ (space group Fddd).", "Magnetism: no moments survive from a start with parallel spins.", "Band gap (revPBE+D3): 1.03 eV, direct, at a point near k = (0.2, 0, −0.17). The conduction bands are as low at the zone-boundary point k = (0, 0, 0.5), to within 0.01 eV. Here k is in the reciprocal axes of the conventional cell."]}, "run_times": {"this_calculation": ["revPBE+D3 single point, 3 runs (20 atoms): from 44 s (24 k-points, spin-polarised) to 68 s (120 k-points) on 4 vCPUs (Intel Xeon), summing to 2.6 min.", "revPBE+D3 relaxation, 2 runs (20 atoms): 32 s (18 k-points, 6 steps) and 44 s (24 k-points, 7 steps) on 4 vCPUs (Intel Xeon).", "revPBE+D3 single point with band energies (20 atoms, 24 k-points, bands at 75 k-points): 23 s on 16 vCPUs (AMD EPYC).", "revPBE+D3 single point with band energies, 3 runs (20 atoms, 24 k-points): from 26 s (bands at 11 k-points) to 37 s (bands at 22 k-points) on 4 vCPUs (Intel Xeon), summing to 91 s.", "s-dftd3, D3 dispersion energies at several volumes (20 atoms): 1 s on 4 vCPUs (AMD EPYC).", "Together these used 28 vCPU-minutes."]}}